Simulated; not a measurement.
{"formula": "Fr2SnTeS2", "space_group": "C2/m", "property": "electric field gradients and quadrupole couplings", "method": {"name": "r²SCAN+rVV10", "program": "dft", "known_error": "In our tests on 74 crystals, 83 quadrupole couplings of various elements lay typically 10% from the measured ones, and within 25% four times in five, though small ones can be far off."}, "notes": ["The gradients are for atoms at rest. Vzz is the tensor's principal value of largest size. A coupling is the size of eQVzz/h, for the isotope's tabulated quadrupole moment Q (Stone, IAEA, INDC(NDS)-0833, 2021). A site's number counts its element's sites in the structure's order.", "Spin–orbit coupling is left out, which can move the gradients at and beside Sn and Te. In our tests it moved some heavy elements' by next to nothing, and Bi's in Bi₂Se₃ by over half.", "We haven't compared a gradient at Fr1 and Fr2 with measurement, so the known error doesn't cover it.", "The remaining notes are on the crystal's structure and ground state.", "Nearly all the compounds of Fr from which the hull is built are copies of like elements' compounds, so a missing competing phase is likelier than usual.", "The gap in r²SCAN+rVV10 is typically 20 to 30% too narrow, by our tests."], "caution": "Some of these results are doubtful; see the notes after them.", "structure": {"cell": {"a": 14.587, "b": 7.615, "c": 10.678, "beta": 125.03}, "sites": [["Fr", "4i", 0.071, 0, 0.3546], ["Fr", "4i", 0.2691, 0, 0.1435], ["Sn", "4i", 0.3837, 0, 0.8144], ["Te", "4i", 0.4028, 0, 0.5792], ["S", "4g", 0, 0.2618, 0], ["S", "4i", 0.2061, 0, 0.7679]], "relaxed_in": "r²SCAN+rVV10", "starting_structure": "a guess, made by putting other elements into another crystal's structure, with its cell estimated from like compounds, by learned potentials and a fit to DFT's volumes"}, "values": {"sites": {"Fr1": {"Vzz_1e21_V_per_m2": 14.5, "asymmetry": 0.6}, "Fr2": {"Vzz_1e21_V_per_m2": -8.26, "asymmetry": 0.99}, "Sn": {"Vzz_1e21_V_per_m2": -14.4, "asymmetry": 0.84}, "Te": {"Vzz_1e21_V_per_m2": 65.3, "asymmetry": 0.01}, "S1": {"Vzz_1e21_V_per_m2": -12.8, "asymmetry": 0.46, "Vzz_axis": "at 90° to its shortest bond (to Sn)", "isotope": "33S", "quadrupole_coupling_size_MHz": 21.5, "highest_NQR_line_MHz": 11.1}, "S2": {"Vzz_1e21_V_per_m2": 15.5, "asymmetry": 0.17, "Vzz_axis": "towards a neighbouring Sn", "isotope": "33S", "quadrupole_coupling_size_MHz": 25.9, "highest_NQR_line_MHz": 13.0}}}, "ground_state": {"method": "r²SCAN+rVV10", "program": "dft", "energy_above_hull_meV_per_atom": 0, "magnetic_order": "none"}, "notes_on_the_results": {"notes": ["By Löwdin's projections, S1's p orbital along the axis of Vzz holds 1.85 electrons, and the two across it 1.48 each on average; S2's p orbital along the axis of Vzz holds 1.35 electrons, and the two across it 1.81 each on average. These counts move charge from anions to cations, so they compare only between sites with like neighbours, and to about 0.03 electron. In our tests such counts followed large changes of a gradient, but not always those of about 10%.", "Where the asymmetry is near 1, Vzz's sign and axis say little."]}, "run_times": {"this_property": ["r²SCAN+rVV10 single point with electric field gradients (12 atoms, 96 k-points): 9 s on 16 vCPUs (AMD EPYC).", "r²SCAN+rVV10 single point (12 atoms, 96 k-points): 32 s on 16 vCPUs (Intel Xeon).", "Together these used 11 vCPU-minutes."]}}